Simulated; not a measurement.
{"formula": "RbSn2Br5", "space_group": "I4/mcm", "property": "relaxed structure and ground state", "method": {"name": "HSEsol", "program": "dft", "in_general": "The crystal is relaxed with density functional theory in a plane-wave PAW code, using HSEsol, a hybrid of PBEsol with a quarter of exact exchange at short range, with spin. DFT starts from a learned potential's guess (PET-MAD or PET-OMat) where that lies near the starting structure, and from the starting structure too where the guess goes far. A few collinear magnetic orders are tried wherever a moment survives, and the relaxation keeps the starting symmetry unless such an order lowers it. All this is at 0 K, for perfectly ordered crystals, without zero-point energy, spin–orbit coupling, a Hubbard U or long-range dispersion forces. Here r²SCAN relaxes each crystal first and searches its magnetic orders. HSEsol then relaxes it again on a coarser k-mesh, and its energy is corrected to the usual mesh by the change that r²SCAN shows between the two. In HSE06, where we tested it, that leaves an error of about 2 meV per atom in an insulator, and up to 20 in a metal. Where both functionals give a crystal no moments and a gap of over 0.15 eV, and r²SCAN shows that the coarser mesh displaces its structure, that is corrected in the same way.", "caveats": ["HSEsol keeps HSE06's screening length, which HSE06's authors chose partly by its agreement with 13 solids' measured band gaps, and this crystal may have been among them."]}, "structure": {"cell": {"a": 8.277, "c": 14.918}, "sites": [["Rb", "4a", 0, 0, 0.25], ["Sn", "8h", 0.1751, 0.6751, 0], ["Br", "4c", 0, 0, 0], ["Br", "16l", 0.1615, 0.6615, 0.3683]], "relaxed_in": "HSEsol", "starting_structure": "a calculated one from the Materials Project", "before_relaxation": {"space_group": "I4/mcm", "cell": {"a": 8.472, "c": 15.096}, "sites": [["Rb", "4a", 0, 0, 0.25], ["Sn", "8h", 0.1815, 0.6815, 0], ["Br", "4c", 0, 0, 0], ["Br", "16l", 0.1631, 0.6631, 0.3672]]}}, "values": {"volume_Å3_per_atom": 31.94, "density_g_per_cm3": 4.69, "formation_energy_eV_per_atom": -1.109, "band_gap_eV": 2.96, "least_direct_gap_eV": 3.21, "magnetic_order": "none"}, "notes_on_the_results": {"notes": ["Relaxed RbSn₂Br₅: space group I4/mcm, 16 atoms in the primitive cell, 31.94 Å³ per atom, 4.69 g/cm³", "Neighbours: Rb has 10 Br (8 at 3.57 and 2 at 3.73 Å). Sn has 8 Br (2 at 2.74, 2 at 3.05 and 4 at 3.41 Å). Br1 has 4 Sn at 3.05 Å and 2 Rb at 3.73 Å. Br2 has 3 Sn (1 at 2.74 and 2 at 3.41 Å) and 2 Rb at 3.57 Å.", "Formation energy: −1.109 eV per atom, from bcc Rb (space group Im-3m), grey Sn (space group Fd-3m) and solid Br₂ (space group Cmce).", "Magnetism: no moments.", "r²SCAN had relaxed the crystal to 33.87 Å³ per atom.", "Band gap (HSEsol): 2.96 eV, indirect, from a point near k = (0.3, 0.3, 1) to the zone-boundary point k = (0, 0, 1). The least direct gap is 3.21 eV, at a point near k = (0.04, 0.04, 1). On this structure r²SCAN's gap is 2.57 eV, and its least direct gap is 2.82 eV. Here k is in the reciprocal axes of the conventional cell."]}, "run_times": {"this_calculation": ["r²SCAN single point, 4 runs (16 atoms): from 7 s (16 k-points) to 15 s (75 k-points) on 4 vCPUs (AMD EPYC), summing to 46 s.", "r²SCAN relaxation (16 atoms, 16 k-points, 4 steps): 19 s on 4 vCPUs (Intel Xeon).", "HSEsol relaxation (16 atoms, 16 k-points, 7 steps): 5.6 min on 16 vCPUs (AMD EPYC).", "r²SCAN single point with band energies (16 atoms, 16 k-points, bands at 38 k-points): 42 s on 16 vCPUs (Intel Xeon).", "r²SCAN single point with band energies, 3 runs (16 atoms, 16 k-points): from 11 s (bands at 6 k-points) to 16 s (bands at 26 k-points) on 4 vCPUs, summing to 39 s.", "HSEsol single point with band energies (16 atoms, 16 k-points, bands at 2 k-points): 42 s on 16 vCPUs (AMD EPYC).", "Together these used 2.0 vCPU-hours."]}}